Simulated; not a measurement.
{"formula": "Sc4AuS2", "space_group": "Cmcm", "property": "electric field gradients and quadrupole couplings", "method": {"name": "r²SCAN", "program": "dft", "known_error": "These runs use's own PAW data, which differ from the ground state's."}, "notes": ["The gradients are for atoms at rest. Vzz is the tensor's principal value of largest size. A coupling is the size of eQVzz/h, for the isotope's tabulated quadrupole moment Q (Stone, IAEA, INDC(NDS)-0833, 2021). A site's number counts its element's sites in the structure's order.", "Spin–orbit coupling is left out, which can move the gradients at and beside Au. In our tests it moved some heavy elements' by next to nothing, and Bi's in Bi₂Se₃ by over half."], "caution": "Some of these results are doubtful; see the notes after them.", "structure": {"cell": {"a": 3.63, "b": 12.026, "c": 12.653}, "sites": [["Sc", "4a", 0, 0, 0], ["Sc", "4c", 0, 0.4348, 0.25], ["Sc", "8f", 0, 0.2739, 0.6221], ["Au", "4c", 0, 0.1095, 0.25], ["S", "8f", 0, 0.3633, 0.0594]], "relaxed_in": "r²SCAN", "starting_structure": "a calculated one from the Alexandria database"}, "values": {"sites": {"Sc1": {"Vzz_1e21_V_per_m2": 1.09, "asymmetry": 0.27, "isotope": "45Sc", "quadrupole_coupling_size_MHz": 5.8, "highest_NQR_line_MHz": 1.23}, "Sc2": {"Vzz_1e21_V_per_m2": -0.31, "asymmetry": 0.49, "isotope": "45Sc", "quadrupole_coupling_size_MHz": 1.63, "highest_NQR_line_MHz": 0.341}, "Sc3": {"Vzz_1e21_V_per_m2": -1.61, "asymmetry": 0.44, "isotope": "45Sc", "quadrupole_coupling_size_MHz": 8.59, "highest_NQR_line_MHz": 1.8}, "Au": {"Vzz_1e21_V_per_m2": -21.0, "asymmetry": 0.85, "Vzz_axis": "along c", "isotope": "197Au", "quadrupole_coupling_size_MHz": 277, "highest_NQR_line_MHz": 154}, "S": {"Vzz_1e21_V_per_m2": 0.41, "asymmetry": 0.44, "isotope": "33S", "quadrupole_coupling_size_MHz": 0.695, "highest_NQR_line_MHz": 0.358}}}, "ground_state": {"method": "r²SCAN", "program": "dft", "energy_above_hull_meV_per_atom": 12, "magnetic_order": "none"}, "notes_on_the_results": {"notes": ["By Löwdin's projections in the DFT code, Au's d orbitals hold 9.54 electrons, and dxy + dx²−y² − (dxz + dyz)/2 − dz² is −0.01, with z along the axis of Vzz. These counts move charge from anions to cations, so they compare only between sites with like neighbours, and to about 0.03 electron. A positive imbalance makes Vzz more positive, but uneven p orbitals, which aren't counted, often outweigh it.", "The gradient at Au is less sure than the known error says. Those of linear gold(I) were 11 to 38% too small, and those of square-planar gold(III) up to 1.9 mm/s off, most of all where the measured one is near zero.", "At Sc1, Sc2, Sc3 and S, a coarser mesh of k-points may change the gradient by up to a quarter, or by 0.04 × 10²¹ V/m² where it is small.", "Where the asymmetry is near 1, Vzz's sign and axis say little."]}, "run_times": {"this_property": ["r²SCAN single point with electric field gradients (14 atoms, 720 k-points): 2.9 min on 4 vCPUs (Intel Xeon).", "r²SCAN single point with electric field gradients on a coarser k-mesh as a check (14 atoms, 324 k-points): 36 s on 4 vCPUs (Intel Xeon).", "r²SCAN single point (14 atoms, 324 k-points): 16 s on 16 vCPUs (AMD EPYC).", "Together these used 18 vCPU-minutes."]}}